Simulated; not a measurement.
{"formula": "V4O3F9", "space_group": "P1", "property": "band gap and magnetic moments under pressure", "method": {"name": "r²SCAN+U (U = 1 eV on V), from cells of slightly less and more volume with the shape and atoms relaxed, at 0 K", "program": "dft", "known_error": "In our tests of r²SCAN on nine mostly stiff crystals without moments, the gap's dE/d ln V was on average 1.0 eV from the measured one and its dE/dP 7 meV per GPa, though a soft crystal's error per GPa can be many times that, and those tests say nothing of a magnet's slopes."}, "notes": ["The remaining notes are on the crystal's structure and ground state.", "In our tests on five chlorides and bromides, the gap in r²SCAN with a U was up to 1.5 eV too narrow. We have tested no fluoride, whose gap may be several eV too narrow.", "r²SCAN+U can choose the wrong magnetic order, or give one to a crystal that really has none."], "caution": "Some of these results are doubtful; see the notes after them.", "structure": {"cell": {"a": 5.124, "b": 5.29, "c": 17.064, "alpha": 89.1, "beta": 81.83, "gamma": 61.17}, "sites": [["V", "1a", 0, 0, 0], ["V", "1a", 0.0147, 0.5127, 0.5066], ["V", "1a", 0.2263, 0.4231, 0.1251], ["V", "1a", 0.2473, 0.8662, 0.6316], ["V", "1a", 0.4726, 0.796, 0.2567], ["V", "1a", 0.506, 0.2391, 0.7625], ["V", "1a", 0.7571, 0.6554, 0.8822], ["V", "1a", 0.7851, 0.1598, 0.3807], ["O", "1a", 0.0506, 0.6969, 0.0711], ["O", "1a", 0.114, 0.977, 0.2952], ["O", "1a", 0.1143, 0.6843, 0.5909], ["O", "1a", 0.5434, 0.9726, 0.8187], ["O", "1a", 0.9114, 0.3444, 0.4236], ["O", "1a", 0.9371, 0.8458, 0.9256], ["F", "1a", 0.04, 0.2099, 0.5726], ["F", "1a", 0.0758, 0.4882, 0.7933], ["F", "1a", 0.0825, 0.1756, 0.0905], ["F", "1a", 0.4292, 0.1029, 0.6703], ["F", "1a", 0.4305, 0.2865, 0.4641], ["F", "1a", 0.4376, 0.8015, 0.971], ["F", "1a", 0.4382, 0.5969, 0.1685], ["F", "1a", 0.4778, 0.0837, 0.1876], ["F", "1a", 0.4803, 0.5773, 0.6996], ["F", "1a", 0.543, 0.4531, 0.3153], ["F", "1a", 0.584, 0.23, 0.0436], ["F", "1a", 0.5796, 0.4412, 0.8452], ["F", "1a", 0.597, 0.7368, 0.5487], ["F", "1a", 0.6122, 0.9299, 0.3369], ["F", "1a", 0.9237, 0.5541, 0.2169], ["F", "1a", 0.9345, 0.0623, 0.7208], ["F", "1a", 0.986, 0.8178, 0.441], ["F", "1a", 0.9938, 0.321, 0.9444]], "relaxed_in": "r²SCAN+U (U = 1 eV on V)", "starting_structure": "a calculated one from the Materials Project"}, "values": {"gap_slope_with_pressure_meV_per_GPa": -24.7, "gap_slope_with_log_volume_eV": 0.59, "least_direct_gap_slope_with_log_volume_eV": 0.66, "log_moment_slope_with_log_volume": 0.04, "hydrostatic_bulk_modulus_GPa": 24.0}, "ground_state": {"method": "r²SCAN+U", "program": "dft", "energy_above_hull_meV_per_atom": 1, "band_gap_eV": 0.94, "magnetic_order": "ferromagnetic", "kind_of_order_is_decided_in_this_method": false}, "notes_on_the_results": {"notes": ["With 2% less and more volume (steps of 0.02 in ln V), and the shape and atoms relaxed, in the same magnetic order, the pressure changes by +0.51 and −0.45 GPa, which is a bulk modulus of 24.0 GPa. Each 1% of volume changes a by 0.52%, b by 0.14% and c by 0.47%, and the angles too.", "The r²SCAN+U gap changes by −12 meV when squeezed and by +12 meV when stretched, so dE/d ln V is 0.59 eV and dE/dP is −24.7 meV per GPa.", "The least direct gap changes by −13 meV when squeezed and by +13 meV when stretched, so its dE/d ln V is 0.66 eV and its dE/dP is −27.4 meV per GPa.", "The integral of the spin density's size, which is 0.40 μB per atom, changes by −0.07% when squeezed and by +0.07% when stretched, so d ln m/d ln V is 0.04. The net moment doesn't change.", "A slope of under 1 eV in the volume is within the method's error, so even its sign is unsure.", "The remaining notes are on the crystal's structure and ground state.", "The magnetic order is undecided, since the lowest states are too close to rank with confidence."]}, "run_times": {"this_property": ["r²SCAN+U relaxation in a fixed cell, 9 runs (32 atoms, 112 k-points, spin-polarised): from 5.8 min (4 steps) to 15 min (6 steps) on 16 vCPUs (Intel Xeon), summing to 1.7 h.", "r²SCAN+U single point with band energies, 3 runs (32 atoms, 112 k-points, bands at 57 k-points, spin-polarised): 3.2 to 4.8 min each on 16 vCPUs (Intel Xeon), summing to 12 min.", "Together these used 30 vCPU-hours."]}}